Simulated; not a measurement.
{"formula": "Ca3Al2As4", "space_group": "C2/c", "property": "lattice thermal conductivity", "of": {"temperature_K": 600}, "method": {"name": "the phonons' Boltzmann equation with three-phonon, four-phonon and isotope scattering, and wave-like tunnelling between branches, on forces from r²SCAN", "program": "The DFT code, phono3py 4.13 and FourPhonon 1.3, with our own scripts for the force constants", "known_error": "In our test of r²SCAN near 300 K on 7 crystals with such strongly damped phonons, it was typically a factor of 1.4 from the measured value, and mostly too low."}, "notes": ["The crystal is taken as perfectly ordered, and any mixing of its elements on one kind of site, as in a solid solution, would usually lower the conductivity, and greatly if their masses differ widely.", "The conductivity is a mean over directions, for the perfect lattice as it is at 0 K, whether or not that survives to this temperature.", "The force constants were fitted to the forces in 78 randomly displaced supercells, with Born charges found by perturbation theory with r²SCAN.", "The strongest bonds set the cubic forces' share, which says little of a loosely held atom.", "The carriers' medians are weighted by the heat that each mode carries, and that of the free path needn't be the product of the other two. These medians follow whichever modes still carry the heat, so more scattering can raise them.", "Branches are counted from the lowest at each wavevector.", "The phonons' mesh has 350 wavevectors, and a listed mode's share of the heat is that of all its equivalent wavevectors together. The modes nearest Γ also stand for the longer waves that the mesh misses, so their shares, and those of the lowest frequencies, depend on the mesh. The four-phonon rates are sampled at random, so the lifetime and share of a mode that is scattered mostly that way can be far off.", "Tunnelling between branches is in the conductivity, and is left out of the shares of the heat and of the medians.", "The grains' walls are taken to scatter every phonon. The values by axis within one grain have the bulk crystal's tunnelling.", "An element's sites are numbered in the order in which the structure lists them.", "Wavevectors q are in the reciprocal axes of the conventional cell.", "The remaining notes are on the crystal's structure and ground state.", "The gap in r²SCAN is typically 20 to 30% too narrow, by our tests."], "caution": "Some of these results are doubtful; see the notes after them.", "values": {"conductivity_W_per_m_K": 1.1, "conductivity_by_axis_W_per_m_K": {"a": 1.1, "b": 1.2, "c": 0.94}, "principal_conductivities_W_per_m_K": [0.84, 1.2, 1.2], "isotopically_pure_conductivity_W_per_m_K": 1.1, "conductivity_in_100_nm_grains_W_per_m_K": 0.95, "conductivity_by_axis_within_one_100_nm_grain_W_per_m_K": {"a": 0.89, "b": 1.1, "c": 0.85}, "frequency_below_which_heat_is_carried_in_100_nm_grains_cm-1": {"50%": 53, "90%": 178}, "percent_of_heat_by_the_lowest_three_branches_in_100_nm_grains": 62, "lattice_thermal_diffusivity_mm2_per_s": 0.65, "isochoric_heat_capacity_MJ_per_m3_K": 1.68, "heat_carriers": {"median_free_path_nm": 11, "median_speed_km_per_s": 2.8, "median_lifetime_ps": 3.5, "percent_of_heat_capacity_that_carries_half_the_heat": 0.59}, "frequency_below_which_heat_is_carried_cm-1": {"50%": 48, "90%": 168}, "percent_of_heat_by_frequency_cm-1": {"0 to 25": 18, "25 to 50": 36, "50 to 75": 15, "75 to 100": 4, "100 to 125": 6, "125 to 150": 9, "150 to 175": 4, "175 to 200": 3, "200 to 225": 2, "over 225": 4}, "percent_of_heat_by_branch": {"1": 21, "2": 29, "3": 19, "4": 1, "5": 1, "6": 0, "7 to 54": 30}, "modes_that_carry_the_most_heat": [{"branch": 1, "at": "q = (1/5, 0, 0)", "equivalent_wavevectors": 2, "frequency_cm-1": 16, "speed_km_per_s": 3.1, "lifetime_ps": 68, "percent_of_heat": 6.1}, {"branch": 2, "at": "q = (0, 1/5, 0)", "equivalent_wavevectors": 2, "frequency_cm-1": 22, "speed_km_per_s": 3.3, "lifetime_ps": 26, "percent_of_heat": 3.9}, {"branch": 3, "at": "q = (0, 1/5, 0)", "equivalent_wavevectors": 2, "frequency_cm-1": 39, "speed_km_per_s": 5.7, "lifetime_ps": 6.8, "percent_of_heat": 3.0}, {"branch": 2, "at": "q = (0, 0, 1/7)", "equivalent_wavevectors": 2, "frequency_cm-1": 21, "speed_km_per_s": 3.1, "lifetime_ps": 20, "percent_of_heat": 2.8}, {"branch": 3, "at": "q = (1/5, 1/5, 0)", "equivalent_wavevectors": 4, "frequency_cm-1": 46, "speed_km_per_s": 5.3, "lifetime_ps": 3.7, "percent_of_heat": 2.3}, {"branch": 3, "at": "q = (0, 1/5, 1/7)", "equivalent_wavevectors": 4, "frequency_cm-1": 49, "speed_km_per_s": 4.9, "lifetime_ps": 3.9, "percent_of_heat": 2.2}, {"branch": 2, "at": "q = (1/5, 0, 0)", "equivalent_wavevectors": 2, "frequency_cm-1": 16, "speed_km_per_s": 3.2, "lifetime_ps": 23, "percent_of_heat": 2.1}, {"branch": 3, "at": "q = (1/5, 1/5, −1/7)", "equivalent_wavevectors": 4, "frequency_cm-1": 58, "speed_km_per_s": 4.9, "lifetime_ps": 3.9, "percent_of_heat": 1.9}], "heat_capacity_weighted_anharmonic_linewidth_percent_of_frequency": 5.1, "that_linewidth_without_four_phonon_scattering_percent": 2.1, "cubic_forces_at_classical_thermal_displacements_percent_of_harmonic": 26, "four_phonon_percent_of_heat_carrying_phonons_scattering": 26, "tunnelling_percent_of_conductivity": 28}, "structure": {"cell": {"a": 12.982, "b": 10.108, "c": 6.636, "beta": 90.79}, "sites": [["Ca", "4e", 0, 0.0988, 0.25], ["Ca", "8f", 0.1214, 0.372, 0.9758], ["Al", "8f", 0.2038, 0.1241, 0.5891], ["As", "8f", 0.1115, 0.3294, 0.4763], ["As", "8f", 0.1544, 0.088, 0.9381]], "relaxed_in": "r²SCAN", "starting_structure": "a calculated one from the Materials Project"}, "ground_state": {"method": "r²SCAN", "program": "dft", "energy_above_hull_meV_per_atom": 0, "magnetic_order": "none"}, "notes_on_the_results": {"notes": ["The direction of the lowest principal value lies 32° from the normal to a and b.", "The conductivity would be 42% higher without four-phonon scattering, and unchanged in the relaxation-time approximation.", "Our own correction for the longest sound waves, which phono3py's mesh samples poorly, gives 11% of the conductivity.", "Tunnelling isn't calculated again for the mean values without four-phonon scattering, with one isotope of each element and in grains, but is held at 0.30 W/(m K).", "By the fitted force constants, the lowest optical mode at Γ is 72 cm⁻¹, moving the atoms mostly along c, with 95% of its kinetic energy on Ca (92% on Ca2); and the lowest mode of the waves that double the cell, at q = (1/2, 1/2, 0), is 50 cm⁻¹, moving the atoms mostly along c, with 71% of its kinetic energy on As (38% on As2 and 34% on As1), 18% on Ca (10% on Ca1) and 11% on Al.", "At 600 K its phonons are strongly damped. Heat then also shifts their frequencies, which is left out, and can change the value by a third or more.", "A separate calculation of its harmonic spectrum, by frozen waves, found no imaginary mode at its own wavevectors."]}, "run_times": {"this_property": ["Drawing of randomly displaced supercells: 2 s on 4 vCPUs (AMD EPYC).", "r²SCAN single point, 82 runs: from 12 s (54 atoms, 6 k-points) to 86 s (90 atoms, 12 k-points) on 16 vCPUs (AMD EPYC), summing to 35 min.", "r²SCAN DFPT permittivity and Born charges with their ground state (18 atoms, 54 k-points, further k-points of its own for the field's response): 91 s on 16 vCPUs (AMD EPYC).", "phono3py and FourPhonon, phonon Boltzmann transport with three-phonon scattering and randomly sampled four-phonon processes, after a fit of force constants to given forces (18 atoms, 350 three-phonon q-points): 4.9 min on 16 vCPUs (AMD EPYC).", "Together these used 11 vCPU-hours."]}}